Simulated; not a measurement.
{"formula": "TaNb2WSe8", "space_group": "Imm2", "property": "magnetic ground state among collinear orders", "method": {"name": "r²SCAN+rVV10", "program": "dft", "known_error": "On metals with no moment on V to Ni or in an f shell in our tests, it told rightly whether a magnet has a net moment or is an antiferromagnet in 4 of 7, gave moments to 7 of 18 that have no magnetic order, and made weak magnets' moments several times too large. Its competing phases and elements may have used any of our builds. Put on one zero, their energies agreed within 0.13 meV per atom in nine of ten, but about one magnetic run in fifty ended in another state."}, "notes": ["The moments are spins alone, and a site's is that within a sphere whose radius is about 0.4 of its atom's shortest bond.", "The values with spin–orbit coupling rest on a further run, with no atom moved and the spins started along c. All the others leave it out.", "r²SCAN+rVV10 can give a metal moments that are too large, or that the real one lacks, and can choose the wrong order."], "caution": "Some of these results are doubtful; see the notes after them.", "values": {"magnetic_order": "antiferromagnetic", "kind_of_order_is_decided_in_this_method": true, "net_moment_μB_per_formula_unit": 0.0, "site_moments_μB": {"Ta": [0.09, -0.09], "Nb": [0.49, -0.49, 0.15, -0.15], "W": [0.07, -0.07]}, "with_spin_orbit": {"sizes_of_spin_moments_μB": {"Nb": {"from": 0.15, "to": 0.49}}}, "without_it_on_the_same_k_points": {"sizes_of_spin_moments_μB": {"Nb": {"from": 0.15, "to": 0.49}}}, "list_of_orders": [{"order": "the ground state's order (spins opposed in 1/3 of the Nb–Nb pairs at 3.43 Å)", "energy_meV_per_magnetic_atom": -3.3}, {"order": "another order (0.5 μB on Nb)", "energy_meV_per_magnetic_atom": -0.2}, {"order": "parallel spins (0.5 μB on Nb)", "energy_meV_per_magnetic_atom": 0}, {"order": "spins opposed in all of the W–W pairs at 3.43 Å and 2/3 of the Nb–Nb pairs at 3.43 Å (0.1 μB on Nb and 0.2 μB on W)", "energy_meV_per_magnetic_atom": 47}]}, "structure": {"cell": {"a": 3.424, "b": 25.707, "c": 5.937}, "sites": [["Ta", "2a", 0, 0, 0], ["Nb", "4d", 0, 0.2499, 0.0064], ["W", "2b", 0, 0.5, 0.0137], ["Se", "4d", 0, 0.0628, 0.344], ["Se", "4d", 0, 0.1846, 0.6735], ["Se", "4d", 0, 0.3155, 0.6739], ["Se", "4d", 0, 0.4351, 0.3379]], "relaxed_in": "r²SCAN+rVV10", "starting_structure": "a calculated one, made by putting other elements into a structure from the Materials Project or the Crystallography Open Database and relaxing it with the learned potential PET-OMat"}, "ground_state": {"method": "r²SCAN+rVV10", "program": "dft", "energy_above_hull_meV_per_atom": 14}, "notes_on_the_results": {"notes": ["By their coarse meshes of k-points, the list's energies can be several meV off.", "Spins are parallel out to 3.42 Å, and opposed in all of the Nb–Nb pairs at 5.94 Å and in 2/3 at 6.85 Å. That leaves out the Nb atoms with smaller moments. The spins form alternating (011) layers, 5.8 Å apart.", "This is the lowest state found from 11 collinear starts. The list's distances and energies, per magnetic atom, are from rougher runs with fewer k-points, on the structure relaxed from parallel spins. With the two compared states relaxed and with the full k-points, this state lies 4.8 meV per magnetic atom below parallel spins. The list leaves out the state without moments, which lies at +89. The atoms that count as magnetic here are half of the Nb."]}}